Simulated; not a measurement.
{"formula": "NiFe2Br8", "space_group": "C2/m", "property": "relaxed structure and formation energy", "method": {"name": "r²SCAN+U+rVV10 (U = 2.4 eV on Ni and 2.5 eV on Fe)", "program": "dft", "known_error": "On oxides and halides with a U in our tests, it missed measured formation enthalpies by 0.03 eV per atom and volumes by 2% on average. Its competing phases and elements may have used any of our builds. Put on one zero, their energies agreed within 0.13 meV per atom in nine of ten, but about one magnetic run in fifty ended in another state."}, "notes": ["A learned potential took the relaxation's first steps, and DFT finished it. No distortion of lower symmetry was looked for, except any that an order of spins or orbitals brings, so the crystal may be unstable against one.", "The hull is built from a list of measured and predicted phases of these elements, in the same method. Most of those were relaxed by a learned potential and then loosely by DFT, which in a few left the potential's cell as it was.", "The energies of the metals with a U, and of O₂, F₂ and Cl₂, each have a shift that is fitted to measured formation enthalpies.", "A label such as Br1 counts that element's sites, in the structure's order.", "The formation energy is relative to Ni's fitted energy, Fe's fitted energy and solid Br₂.", "Our list of phases has no other structure of this formula, so none was compared.", "A non-collinear magnetic order, of which none was calculated, may be lower.", "Its gap is called direct or indirect in the zone of the magnetic cell, which is twice as large as the crystal's primitive cell and folds its bands.", "In our tests on five chlorides and bromides, the gap in r²SCAN with a U was up to 1.5 eV too narrow.", "r²SCAN+U+rVV10 can choose the wrong magnetic order, or give one to a crystal that really has none."], "caution": "Some of these results are doubtful; see the notes after them.", "structure": {"cell": {"a": 13.179, "b": 7.82, "c": 6.231, "beta": 92.26}, "sites": [["Ni", "2a", 0, 0, 0], ["Fe", "4i", 0.1713, 0, 0.6179], ["Br", "4i", 0.1662, 0, 0.2374], ["Br", "4i", 0.3397, 0, 0.7255], ["Br", "8j", 0.0797, 0.231, 0.7682]], "relaxed_in": "r²SCAN+U+rVV10 (U = 2.4 eV on Ni and 2.5 eV on Fe)", "before_relaxation": {"source": "a calculated one from the Open Quantum Materials Database", "space_group": "C2/m", "cell": {"a": 12.02, "b": 10.084, "c": 6.236, "beta": 93.65}, "sites": [["Ni", "2a", 0, 0, 0], ["Fe", "4i", 0.1873, 0, 0.6414], ["Br", "4i", 0.1784, 0, 0.2568], ["Br", "4i", 0.3751, 0, 0.7351], ["Br", "8j", 0.0909, 0.1828, 0.7855]]}}, "values": {"formation_energy_eV_per_atom": -0.601, "energy_above_hull_meV_per_atom": 59, "band_gap_eV": 2.01, "gap_is_direct": false, "least_direct_gap_eV": 2.04, "density_g_per_cm3": 4.19, "volume_Å3_per_atom": 29.17, "magnetic_order": "antiferromagnetic", "kind_of_order_is_decided_in_this_method": true, "net_moment_μB_per_formula_unit": 0.0, "dimensions_of_bonding": 1, "is_polar": false, "nearest_neighbours_Å": {"Fe–Br": 2.29, "Ni–Br": 2.56}, "neighbours": {"Ni": "6 Br (4 at 2.56 and 2 at 2.59 Å) [NiBr₆ octahedron]", "Fe": "4 Br (1 at 2.29, 1 at 2.37 and 2 at 2.39 Å) [FeBr₄ tetrahedron, angles 98 to 113°]", "Br1": "1 Fe at 2.37 Å and 1 Ni at 2.59 Å (Fe–Br–Ni 124°)", "Br2": "1 Fe at 2.29 Å", "Br3": "1 Fe at 2.39 Å and 1 Ni at 2.56 Å (Fe–Br–Ni 85°)"}, "shortest_distances_of_other_pairs_Å": {"Ni–Fe": 3.35}, "lowest_mixture_of_other_formulas": [{"formula": "FeBr3", "space_group": "R-3", "share_of_atoms": 0.727, "formation_energy_eV_per_atom": -0.658, "structure_is_from": "the Materials Project"}, {"formula": "NiBr2", "space_group": "R-3m", "share_of_atoms": 0.273, "formation_energy_eV_per_atom": -0.666, "structure_is_from": "the Materials Project"}], "energy_above_that_mixture_meV_per_atom": 59}, "notes_on_the_results": {"notes": ["The crystal's relaxation moved far from the starting structure.", "Through its 6 Br, Ni shares edges with 2 Fe, and corners with 2 Fe. Through its 4 Br, Fe shares an edge with 1 Ni, and a corner with 1 Ni.", "The strongest bonds, judged by their lengths, form chains, and the shortest contact between those is Br–Br at 3.80 Å.", "Occupations of the d shells' natural orbitals, out of 1 for each spin, with U = 2.5 eV on Fe and 2.4 eV on Ni: Ni, majority 1.00 × 4, 0.99 and minority 1.00 × 3, 0.21, 0.19; Fe, majority 1.00 × 5 and minority 0.29 × 2, 0.24, 0.14, 0.10."]}, "run_times": {"relaxation_and_ground_state": ["The learned potential PET-OMat, first guess at the structure, which DFT may not use (11 atoms): 14 s on 4 vCPUs (Intel Xeon).", "r²SCAN+U+rVV10 single point, 10 runs (11 atoms): from 8 s (24 k-points, light settings) to 20 s (30 k-points, spin-polarised) on 4 vCPUs (Intel Xeon), summing to 2.2 min.", "r²SCAN+U+rVV10 single point, 17 runs (spin-polarised, light settings): from 4 s (22 atoms, 12 k-points) to 14 s (22 atoms, 3×3×3 k-mesh) on 16 vCPUs, summing to 2.2 min.", "r²SCAN+U+rVV10 relaxation, 5 runs (spin-polarised): from 7 s (11 atoms, 30 k-points, 2 steps) to 28 s (22 atoms, 72 k-points, 2 steps) on 16 vCPUs, summing to 66 s.", "r²SCAN+U+rVV10 single point with band energies, 2 runs (22 atoms, 72 k-points, spin-polarised): 14 s (bands at 21 k-points) and 48 s (bands at 43 k-points) on 16 vCPUs.", "Together these used 79 vCPU-minutes."]}}